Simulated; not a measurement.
{"film": "amorphous Ga–Zn oxide (Ga:Zn = 2:1)", "defect": "one added H", "method": "Plane-wave PAW DFT in VASP 6.6.1, with the potentials In_d, Ga_d_GW, Zn, O and H, at 450 eV, in a periodic amorphous cell of about 72 metal atoms, made self-consistent at the one k-point (¼, ¼, ¼). Each run begins with a rough one in PBEsol, which in a charged cell gives a BRMIX warning, as it starts from neutral atoms. Every run is a single point at a structure that r²SCAN relaxed in our DFT code, in a cell that a learned potential had quenched. A defect's structure is a minimum from a search about one site. It needn't be the lowest there, nor its charge the stable one. The cell has one defect for about 100 O, and a uniform background cancels any charge. Its O are matched to the perfect film's by the least movement, which also names any vacant site, and a distance from the defect is from the nearest of that site and its H. The O K edge is the absorption of X-rays by one O's 1s electron, in the dipole approximation, as the mean of three polarisations. The cell is made self-consistent, without spin, with a whole 1s electron or half of one taken from that O and from the cell, in the meta-GGA r²SCAN or LAK. With that density held, the empty levels are found at four special k-points. A line's energy is its level, plus the cost in total energy of the whole hole in the same functional, plus one constant for each method, which puts crystalline ZnO's highest peak at 537.6 eV, the median of seven published spectra, which span 1.1 eV. Lines are Gaussians, 1 eV wide at half height, and there are no vibrations or excitations of a second electron. Everything is for 528 to 548 eV. The edge is where the cross-section first reaches 0.25 Mb, the mean energy is weighted by it, and a peak is a maximum that stands out by 3% of the highest. An initial-state shift is the depth of r²SCAN's 1s level with no hole, less the mean in the perfect cell. For that, the levels of the half of the atoms that lie furthest from the defect are aligned with the perfect cell's. The O is the hydroxyl's, or at a vacancy the one within 4 Å whose level the vacancy changes most, up or down. It's compared with the O at the same site of the perfect film. A film's spectrum would be the mean over all its O. The initial-state shifts aren't corrected for the charged defect's periodic images or background. In, Ga and Zn count as bonded to O within 2.65, 2.35 and 2.5 Å, and to H within 2.45, 2.2 and 2.25, and H to O within 1.3.", "film's_making": "The film is modelled by 8 cubic, periodic and stoichiometric cells of 168 atoms, with no surface and no hydrogen of their own. A learned potential cooled each from a melt, at 10 K/ps from 1,900 to 700 K, at no pressure. r²SCAN relaxed the cells to zero pressure, though a cube keeps a shear stress of about 1 GPa, and aged them: it put a vacancy (neutral, and +2) or a proton at each O, or a hydride beside each metal atom, relaxed, undid that and relaxed again, and kept any form that was over 0.04 eV lower with no O–O or metal–metal bond. A wider search can still find lower ones. A sputtered or ALD film isn't made so, and its structure may differ.", "known_errors": "At three sites in r²SCAN with a whole hole, a 3×3×3 mesh in place of the four k-points changed the cross-section by 1% on average, and moved the edge and peaks by at most 0.1 eV, though a faint peak can come or go. No larger cell was tried, and no second code has repeated a spectrum.", "lab_check": "Six measured peaks of crystalline β-Ga₂O₃, In₂O₃ and Mg(OH)₂ were compared with our nearest ones. On the scale that we had fixed beforehand, from the highest peaks of ZnO and MgO, r²SCAN's with a whole hole were 1.0 eV off on average, or 30% of the peaks' spacing, which misses our bar of 15%. That matched different peaks of MgO, so after seeing the spectra we set the scale here on ZnO alone. On it the miss is 0.5 eV (15%) with a whole hole in either functional, which is no fresh test. Half a hole does as well on the oxides, but gives no separate first peak in the hydroxide. The heights weren't checked, and we found no measured spectrum of a film like these or of a defect.", "series": "O K edges: added H atoms in amorphous Ga–Zn oxide (Ga:Zn = 2:1)", "cell": {"name": "cell 4, site 160", "atoms_with_no_defect": "Ga48 Zn24 O96", "side_Å": 12.8, "film's_density_g/cm³": 5.08}, "charge": "+1", "hydrogen_is": "a hydroxyl", "atoms_within_4_Å_of_the_defect_or_described_below,_by_their_numbers_in_this_cell,_xyz_in_Å": "H 168: 0.00 0.00 0.00; O 149: -0.07 1.03 0.21; O 90: 0.16 -1.36 -0.44; Ga 29: 0.58 1.63 -1.41; Ga 5: 0.95 1.38 1.73; Ga 33: -0.91 -2.39 0.61; O 162: 2.10 0.60 -1.76; O 72: -0.77 1.21 -2.54; O 160: 0.43 0.20 3.00; Ga 19: 0.97 -2.30 -1.77; O 158: 2.63 1.05 1.17; O 133: -3.10 0.23 -0.37; O 79: -1.94 -1.74 1.95; Zn 52: -1.56 -0.16 2.95; O 122: -2.02 1.62 2.16; Ga 25: -2.56 1.04 -2.03; Ga 26: 3.45 0.84 -0.46; Ga 45: -3.21 1.74 0.72; O 83: -2.41 -2.89 -0.50; O 95: 1.18 3.34 -1.37; O 150: -2.70 -0.89 -2.62; Ga 7: -3.46 -1.47 -0.99; O 163: 0.19 -3.69 1.34; O 145: -2.80 2.63 -0.93", "O": "atom 149", "is": "a hydroxyl's O", "neighbours_(and_how_many_O_each_metal_has)": "Ga at 1.85 Å (4 O), Ga at 1.87 Å (4 O); H at 1.053 Å", "from_the_defect_Å": 1.05, "in_the_perfect_film": "Ga at 1.78 Å (4 O), Ga at 1.79 Å (4 O)", "moved_from_there_Å": 1.19, "initial-state_shift_in_r²SCAN_eV": 0.56, "of_which_the_change_from_the_perfect_film_eV": 1.23, "absorption_in_the_perfect_film": {"cross-section_in_Mb_at_every_0.5_eV_from_528_eV": {"r²SCAN, whole hole": "0.00 0.00 0.00 0.00 0.00 0.02 0.09 0.20 0.34 0.51 0.66 0.80 0.95 0.95 0.78 0.68 0.73 0.85 0.95 0.89 0.79 0.72 0.65 0.54 0.43 0.39 0.42 0.41 0.34 0.29 0.26 0.27 0.36 0.44 0.45 0.45 0.44 0.40 0.38 0.39 0.41", "r²SCAN, half a hole": "0.00 0.00 0.00 0.00 0.01 0.04 0.09 0.17 0.28 0.41 0.52 0.66 0.88 0.97 0.83 0.79 0.83 0.91 1.00 1.08 1.03 0.98 0.91 0.73 0.59 0.61 0.62 0.52 0.41 0.33 0.31 0.38 0.47 0.50 0.51 0.51 0.47 0.44 0.43 0.44 0.45", "LAK, whole hole": "0.00 0.00 0.00 0.00 0.00 0.03 0.11 0.21 0.35 0.51 0.66 0.79 0.92 0.91 0.77 0.69 0.74 0.84 0.92 0.84 0.75 0.68 0.62 0.52 0.42 0.38 0.41 0.40 0.35 0.30 0.26 0.28 0.36 0.42 0.43 0.43 0.42 0.39 0.38 0.39 0.41"}, "peaks_in_eV_(and_Mb)": {"r²SCAN, whole hole": "534.2 (0.98), 537.0 (0.95), 541.2 (0.43), 545.0 (0.45)", "r²SCAN, half a hole": "534.4 (0.97), 537.5 (1.08), 540.8 (0.63), 545.2 (0.52)", "LAK, whole hole": "534.2 (0.94), 537.0 (0.92), 541.2 (0.42), 545.4 (0.44)"}, "edge_eV": {"r²SCAN, whole hole": 531.7, "r²SCAN, half a hole": 531.88, "LAK, whole hole": 531.66}, "mean_energy_eV": {"r²SCAN, whole hole": 538.57, "r²SCAN, half a hole": 538.94, "LAK, whole hole": 538.54}}, "absorption_with_the_defect": {"cross-section_in_Mb_at_every_0.5_eV_from_528_eV": {"r²SCAN, whole hole": "0.00 0.00 0.00 0.00 0.00 0.00 0.00 0.00 0.00 0.03 0.08 0.17 0.28 0.44 0.60 0.71 0.82 0.93 0.88 0.87 0.96 0.99 1.08 1.35 1.58 1.45 1.07 0.77 0.64 0.54 0.44 0.38 0.37 0.37 0.36 0.37 0.36 0.34 0.36 0.38 0.37", "r²SCAN, half a hole": "0.00 0.00 0.00 0.00 0.00 0.00 0.00 0.00 0.01 0.04 0.08 0.14 0.24 0.36 0.43 0.50 0.66 0.75 0.71 0.79 0.95 0.89 0.88 1.12 1.36 1.39 1.27 1.21 1.26 1.15 0.89 0.71 0.61 0.54 0.52 0.51 0.48 0.47 0.49 0.49 0.44", "LAK, whole hole": "0.00 0.00 0.00 0.00 0.00 0.00 0.00 0.00 0.00 0.03 0.08 0.16 0.26 0.41 0.57 0.68 0.78 0.90 0.87 0.86 0.96 1.00 1.08 1.32 1.55 1.44 1.07 0.75 0.61 0.52 0.43 0.38 0.37 0.36 0.36 0.35 0.35 0.34 0.35 0.37 0.37"}, "peaks_in_eV_(and_Mb)": {"r²SCAN, whole hole": "536.6 (0.94), 540.1 (1.59)", "r²SCAN, half a hole": "538.1 (0.96), 540.3 (1.41), 542.0 (1.26)", "LAK, whole hole": "536.6 (0.91), 540.1 (1.56)"}, "edge_eV": {"r²SCAN, whole hole": 533.86, "r²SCAN, half a hole": 534.05, "LAK, whole hole": 533.94}, "mean_energy_eV": {"r²SCAN, whole hole": 539.89, "r²SCAN, half a hole": 540.72, "LAK, whole hole": 539.91}}, "change_from_the_perfect_film_eV": {"edge": {"r²SCAN, whole hole": 2.15, "r²SCAN, half a hole": 2.17, "LAK, whole hole": 2.28}, "mean energy": {"r²SCAN, whole hole": 1.32, "r²SCAN, half a hole": 1.78, "LAK, whole hole": 1.37}}, "run_times": ["r²SCAN ground state, with core levels and field gradients, in VASP, 2 runs (168 to 169 atoms): 537 to 762 s each on 16 vCPUs (AMD EPYC, Intel Xeon).", "r²SCAN single point with a core hole, and its absorption at that density, in VASP, 2 runs (168 to 169 atoms): 1,515 to 1,991 s each on 16 vCPUs (AMD EPYC, Intel Xeon).", "r²SCAN single point with half a core hole, and its absorption at that density, in VASP, 2 runs (168 to 169 atoms): 1,820 to 2,070 s each on 16 vCPUs (AMD EPYC, Intel Xeon).", "LAK single point with a core hole, and its absorption at that density, in VASP, 2 runs (168 to 169 atoms): 1,997 to 2,394 s each on 16 vCPUs (AMD EPYC).", "LAK ground state, with core levels and field gradients, in VASP, 2 runs (168 to 169 atoms): 626 to 646 s each on 16 vCPUs (AMD EPYC)."]}